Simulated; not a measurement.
{"formula": "NaY(BH4)4", "space_group": "Cmcm", "property": "electronic permittivity and Born charges", "method": {"name": "HSE06 perturbation theory, with the ions held, on the structure from r²SCAN", "program": "dft", "known_error": "In our tests of HSE06 on 19 crystals without moments, the electronic permittivity was typically 2% from the measured one, and at worst 35% too low."}, "notes": ["The indices and the reflectance, at normal incidence, hold well below the gap and above the vibrations, and the polarisability is by Clausius and Mossotti's relation. A single permittivity is a mean over directions, and the single index and the reflectance follow from the mean electronic permittivity. The principal indices are listed lowest first, and the birefringence is their spread.", "Tensors have x along a and y in the plane of a and b, and a Born tensor is that of the atom at its site's listed position, with a row for each direction of the field. An element's sites are numbered in the structure's order.", "The remaining notes are on the crystal's structure and ground state.", "The gap in r²SCAN is typically 20 to 30% too narrow, by our tests."], "caution": "Some of these results are doubtful; see the notes after them.", "values": {"electronic_permittivity": 2.35, "refractive_index": 1.53, "principal_refractive_indices": [1.53, 1.53, 1.539], "birefringence": 0.009, "reflectance_below_the_gap": 0.044, "electronic_polarisability_Å3_per_formula_unit": 17.1, "electronic_permittivity_tensor": [[2.37, 0, 0], [0, 2.34, 0], [0, 0, 2.34]], "born_charges_e": [{"site": "Na", "mean": 1.2, "tensor": [[1.2, 0, 0], [0, 1.28, -0.18], [0, 0.14, 1.14]]}, {"site": "Y", "mean": 2.74, "tensor": [[2.79, 0, 0], [0, 2.75, 0], [0, 0, 2.69]]}, {"site": "B1", "mean": 0.07, "tensor": [[0.1, 0, 0], [0, 0, 0.03], [0, -0.02, 0.1]]}, {"site": "B2", "mean": 0.08, "tensor": [[0.09, 0.07, 0], [-0.03, 0.1, 0], [0, 0, 0.04]]}, {"site": "H1", "mean": -0.19, "tensor": [[-0.05, 0, 0], [0, -0.24, 0.2], [0, 0.19, -0.27]]}, {"site": "H2", "mean": -0.27, "tensor": [[-0.1, 0, 0], [0, -0.47, 0.04], [0, 0.15, -0.25]]}, {"site": "H3", "mean": -0.24, "tensor": [[-0.44, 0.22, 0], [0.19, -0.16, 0], [0, 0, -0.11]]}, {"site": "H4", "mean": -0.28, "tensor": [[-0.29, 0.21, 0], [0.07, -0.45, 0], [0, 0, -0.1]]}, {"site": "H5", "mean": -0.28, "tensor": [[-0.25, 0.05, -0.1], [0.01, -0.21, -0.14], [-0.17, -0.1, -0.38]]}, {"site": "H6", "mean": -0.29, "tensor": [[-0.4, -0.1, -0.17], [-0.12, -0.19, 0], [-0.11, 0.05, -0.28]]}]}, "structure": {"cell": {"a": 8.393, "b": 12.166, "c": 9.037}, "sites": [["Na", "4a", 0, 0, 0], ["Y", "4c", 0, 0.3496, 0.25], ["B", "8f", 0, 0.2316, 0.0286], ["B", "8g", 0.2424, 0.466, 0.25], ["H", "8f", 0, 0.1766, 0.5813], ["H", "8f", 0, 0.3296, 0.5046], ["H", "8g", 0.1374, 0.0197, 0.25], ["H", "8g", 0.2284, 0.867, 0.25], ["H", "16h", 0.1184, 0.2151, 0.1066], ["H", "16h", 0.1601, 0.4858, 0.1405]], "relaxed_in": "r²SCAN", "starting_structure": "a calculated one from the Materials Project"}, "ground_state": {"method": "r²SCAN", "program": "dft", "energy_above_hull_meV_per_atom": 15, "magnetic_order": "none"}, "notes_on_the_results": {"notes": ["The structure's stability wasn't tested in HSE06. In r²SCAN a vibration at Γ is imaginary, at 140i cm⁻¹."]}, "run_times": {"this_property": ["HSE06 single point (44 atoms, 8 k-points): 13 s on 16 vCPUs (Intel Xeon).", "HSE06 DFPT permittivity and Born charges with their ground state (44 atoms, 8 k-points, further k-points of its own for the field's response): 73 s on 16 vCPUs (Intel Xeon).", "Together these used 23 vCPU-minutes."]}}